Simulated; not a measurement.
{"formula": "C11H12F3NO2", "space_group": "P2_1", "property": "electric field gradients and quadrupole couplings", "method": {"name": "r²SCAN+rVV10", "program": "dft", "known_error": "In our tests on 74 crystals, 83 quadrupole couplings of various elements lay typically 10% from the measured ones, and within 25% four times in five, though small ones can be far off."}, "notes": ["The gradients are for atoms at rest. Vzz is the tensor's principal value of largest size. A coupling is the size of eQVzz/h, for the isotope's tabulated quadrupole moment Q (Stone, IAEA, INDC(NDS)-0833, 2021). A site's number counts its element's sites in the structure's order.", "Our tests had no ²H, and no ¹⁴N in a molecule. Where water or a CH₃, NH₃ or NH₄ group turns, a measured coupling is an average, and can be far smaller.", "The remaining notes are on the crystal's structure and ground state.", "In a crystal of molecules, the gap in r²SCAN+rVV10 was typically 35 to 45% narrower than by G₀W₀ in our tests."], "caution": "Some of these results are doubtful; see the notes after them.", "structure": {"cell": {"a": 7.817, "b": 5.023, "c": 13.684, "beta": 98.95}, "sites": [["C", "2a", 0.0184, 0, 0.3243], ["C", "2a", 0.0308, 0.7065, 0.6177], ["C", "2a", 0.0767, 0.4584, 0.7696], ["C", "2a", 0.178, 0.8394, 0.3587], ["C", "2a", 0.169, 0.8718, 0.6537], ["C", "2a", 0.2141, 0.6245, 0.8061], ["C", "2a", 0.265, 0.1354, 0.0493], ["C", "2a", 0.2594, 0.8336, 0.7486], ["C", "2a", 0.2948, 0.1803, 0.1621], ["C", "2a", 0.3378, 0.9639, 0.3238], ["C", "2a", 0.5044, 0.8174, 0.3652], ["H", "2a", 0.0426, 0.2418, 0.4554], ["H", "2a", 0.0425, 0.294, 0.8143], ["H", "2a", 0.1635, 0.6359, 0.3303], ["H", "2a", 0.2039, 0.8291, 0.4394], ["H", "2a", 0.2036, 1.0339, 0.6082], ["H", "2a", 0.2854, 0.5911, 0.8794], ["H", "2a", 0.3059, 0.7784, 0.1829], ["H", "2a", 0.3488, 0.1725, 0.3464], ["H", "2a", 0.365, 0.9652, 0.7778], ["H", "2a", 0.3871, 0.4043, 0.6656], ["H", "2a", 0.4922, 0.608, 0.3435], ["H", "2a", 0.4778, 0.5093, 0.5092], ["O", "2a", 0.2971, 0.4101, 0.1927], ["O", "2a", 0.5367, 0.8243, 0.4704], ["N", "2a", 0.3185, 0.9604, 0.2163], ["F", "2a", 0.1214, 0.2609, 0.0076], ["F", "2a", 0.2497, 0.8773, 0.0245], ["F", "2a", 0.3987, 0.2358, 0.0102]], "relaxed_in": "r²SCAN+rVV10", "starting_structure": "a measured one from the Crystallography Open Database"}, "values": {"sites": {"C1": {"Vzz_1e21_V_per_m2": 2.85, "asymmetry": 0.33}, "C2": {"Vzz_1e21_V_per_m2": 2.67, "asymmetry": 0.26}, "C3": {"Vzz_1e21_V_per_m2": 2.84, "asymmetry": 0.18}, "C4": {"Vzz_1e21_V_per_m2": -0.94, "asymmetry": 0.81}, "C5": {"Vzz_1e21_V_per_m2": 2.93, "asymmetry": 0.16}, "C6": {"Vzz_1e21_V_per_m2": 3.09, "asymmetry": 0.08}, "C7": {"Vzz_1e21_V_per_m2": -4.0, "asymmetry": 0.03}, "C8": {"Vzz_1e21_V_per_m2": 2.84, "asymmetry": 0.14}, "C9": {"Vzz_1e21_V_per_m2": 2.84, "asymmetry": 0.17}, "C10": {"Vzz_1e21_V_per_m2": 3.08, "asymmetry": 0.36}, "C11": {"Vzz_1e21_V_per_m2": 3.76, "asymmetry": 0.33}, "H1": {"Vzz_1e21_V_per_m2": 2.84, "asymmetry": 0.07, "isotope": "2H", "quadrupole_coupling_size_MHz": 0.196, "highest_NQR_line_MHz": 0.151}, "H2": {"Vzz_1e21_V_per_m2": 2.85, "asymmetry": 0.07, "isotope": "2H", "quadrupole_coupling_size_MHz": 0.197, "highest_NQR_line_MHz": 0.151}, "H3": {"Vzz_1e21_V_per_m2": 2.67, "asymmetry": 0.02, "isotope": "2H", "quadrupole_coupling_size_MHz": 0.185, "highest_NQR_line_MHz": 0.139}, "H4": {"Vzz_1e21_V_per_m2": 2.74, "asymmetry": 0.03, "isotope": "2H", "quadrupole_coupling_size_MHz": 0.189, "highest_NQR_line_MHz": 0.143}, "H5": {"Vzz_1e21_V_per_m2": 2.88, "asymmetry": 0.07, "isotope": "2H", "quadrupole_coupling_size_MHz": 0.199, "highest_NQR_line_MHz": 0.153}, "H6": {"Vzz_1e21_V_per_m2": 2.89, "asymmetry": 0.06, "isotope": "2H", "quadrupole_coupling_size_MHz": 0.2, "highest_NQR_line_MHz": 0.153}, "H7": {"Vzz_1e21_V_per_m2": 3.07, "asymmetry": 0.18, "isotope": "2H", "quadrupole_coupling_size_MHz": 0.212, "highest_NQR_line_MHz": 0.169}, "H8": {"Vzz_1e21_V_per_m2": 2.64, "asymmetry": 0.03, "isotope": "2H", "quadrupole_coupling_size_MHz": 0.182, "highest_NQR_line_MHz": 0.138}, "H9": {"Vzz_1e21_V_per_m2": 2.88, "asymmetry": 0.07, "isotope": "2H", "quadrupole_coupling_size_MHz": 0.199, "highest_NQR_line_MHz": 0.153}, "H10": {"Vzz_1e21_V_per_m2": 2.6, "asymmetry": 0.06, "isotope": "2H", "quadrupole_coupling_size_MHz": 0.18, "highest_NQR_line_MHz": 0.138}, "H11": {"Vzz_1e21_V_per_m2": 2.65, "asymmetry": 0.08, "isotope": "2H", "quadrupole_coupling_size_MHz": 0.183, "highest_NQR_line_MHz": 0.141}, "H12": {"Vzz_1e21_V_per_m2": 3.28, "asymmetry": 0.19, "isotope": "2H", "quadrupole_coupling_size_MHz": 0.227, "highest_NQR_line_MHz": 0.181}, "O1": {"Vzz_1e21_V_per_m2": -13.9, "asymmetry": 0.4, "isotope": "17O", "quadrupole_coupling_size_MHz": 8.62, "highest_NQR_line_MHz": 2.51}, "O2": {"Vzz_1e21_V_per_m2": -16.5, "asymmetry": 0.89, "isotope": "17O", "quadrupole_coupling_size_MHz": 10.2, "highest_NQR_line_MHz": 2.75}, "N": {"Vzz_1e21_V_per_m2": -6.2, "asymmetry": 0.42, "Vzz_axis": "along a", "isotope": "14N", "quadrupole_coupling_size_MHz": 3.06, "highest_NQR_line_MHz": 2.62}, "F1": {"Vzz_1e21_V_per_m2": 27.5, "asymmetry": 0.03}, "F2": {"Vzz_1e21_V_per_m2": 27.1, "asymmetry": 0.01}, "F3": {"Vzz_1e21_V_per_m2": 27.3, "asymmetry": 0.02}}}, "ground_state": {"method": "r²SCAN+rVV10", "program": "dft", "energy_above_hull_meV_per_atom": 241, "magnetic_order": "none"}, "notes_on_the_results": {"notes": ["By Löwdin's projections, N's p orbital along the axis of Vzz holds 1.56 electrons, and the two across it 1.25 each on average. These counts move charge from anions to cations, so they compare only between sites with like neighbours, and to about 0.03 electron. In our tests such counts followed large changes of a gradient, but not always those of about 10%.", "Where the asymmetry is near 1, Vzz's sign and axis say little.", "The remaining notes are on the crystal's structure and ground state.", "Its volume ends 10% smaller than in the measured structure from which it began. The calculation leaves out thermal and zero-point expansion."]}, "run_times": {"this_property": ["r²SCAN+rVV10 single point with electric field gradients (58 atoms, 80 k-points): 35 s on 16 vCPUs (Intel Xeon).", "r²SCAN+rVV10 single point (58 atoms, 80 k-points): 52 s on 16 vCPUs (Intel Xeon).", "Together these used 23 vCPU-minutes."]}}